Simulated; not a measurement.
{"formula": "Cs2NbSeS2", "space_group": "C2/m", "property": "refractive index and optical absorption", "method": {"name": "r²SCAN+rVV10 by independent particles, moved to HSE06's gap, without excitons, local fields, phonons or spin–orbit coupling", "program": "dft", "known_error": "In our tests on 54 crystals with direct gaps over 1.2 eV, it missed the refractive index measured below the gap by 3% on average, while Abbe numbers were about a quarter too high, and absorption near the edge was often only half the measured."}, "notes": ["The onsets share the error of HSE06's gap. In our tests on 150 semiconductors to which it gave 1 to 4 eV, HSE06 missed the measured gap by 0.3 eV on average, and was up to about 1 eV too narrow in ionic ones.", "Coordinates of k are in the reciprocal axes of the conventional cell.", "The remaining notes are on the crystal's structure and ground state.", "The gap in r²SCAN+rVV10 is typically 20 to 30% too narrow, by our tests."], "caution": "Some of these results are doubtful; see the notes after them.", "structure": {"cell": {"a": 14.161, "b": 7.38, "c": 10.25, "beta": 126.03}, "sites": [["Cs", "4i", 0.0755, 0, 0.3536], ["Cs", "4i", 0.2825, 0, 0.1734], ["Nb", "4i", 0.3941, 0, 0.8351], ["Se", "4i", 0.3963, 0, 0.6019], ["S", "4g", 0, 0.2458, 0], ["S", "4i", 0.2124, 0, 0.7774]], "relaxed_in": "r²SCAN+rVV10", "starting_structure": "a calculated one from the Open Quantum Materials Database"}, "values": {"refractive_index_at_long_wavelengths": 2.11, "electronic_permittivity": 4.43, "refractive_index_at_589_nm": 2.3, "refractive_index_at_589_nm_by_polarisation": {"along b": 2.11, "at 3° from a": 2.29, "nearly perpendicular to the ab plane": 2.49}, "birefringence_at_long_wavelengths": 0.231, "birefringence_at_589_nm": 0.374, "abbe_number": null, "onset_of_direct_absorption_at_1_per_μm_eV": 2.09, "onset_above_band_gap_eV": 0.27, "onset_of_direct_absorption_at_10_per_μm_eV": 3.49, "direct_absorption_at_589_nm_per_μm": 1.3, "efficiency_of_an_ideal_solar_cell_0.5_μm_thick_by_direct_absorption_percent": 13.1}, "ground_state": {"method": "r²SCAN+rVV10", "program": "dft", "energy_above_hull_meV_per_atom": 32, "magnetic_order": "none"}, "notes_on_the_results": {"notes": ["Every transition is moved up by 0.72 eV, which makes the least direct gap 2.07 eV, as in HSE06. The band gap in HSE06 is 1.82 eV, and without phonons nothing is absorbed between the two.", "The transition across r²SCAN+rVV10's least direct gap, at a point near k = (0, 0.39, 0), is forbidden or nearly so: its Kane energy 2|p|²/m is under 0.01 eV. The first transition at that point whose mean Kane energy is 1 eV or more lies 2.34 eV higher.", "Some polarisation reaches 1 per μm at 2.08 eV, and at 2.72 eV all of them do, a spread of 0.64 eV. The first polarisation lies nearly perpendicular to the ab plane and the last along b, 90° apart. In between, the strongest absorption falls back to 0.55 per μm, at 2.28 eV.", "Up to 9 eV, the mean ε₂, smoothed by 0.1 eV, has 5 peaks, of which the lowest in energy and the most prominent are 0.42 at 2.6 eV, 3.4 at 3.7 eV, 7.5 at 4.4 eV and 4.8 at 7.1 eV.", "Light of 589 nm lies above the direct gap, so the index there is the real part of a complex one, which we haven't tested and which can change fast with the wavelength. The mean index rises by 0.1026 from 656 to 486 nm, for an Abbe number of 12.6, which doesn't count, since the crystal absorbs at or near those wavelengths.", "Sunlight (AM1.5G) offers 19.1 mA/cm² above the band gap of 1.82 eV, of which a film 500 nm thick on a mirror, with no reflection at its front, absorbs 9.5 by direct transitions. With only the radiative loss of a perfect absorber with that gap, a film's efficiency would be 13.1%."]}, "run_times": {"this_property": ["HSE06 single point with band energies (12 atoms, 36 k-points, bands at 4 k-points): 47 s on 16 vCPUs (Intel Xeon).", "r²SCAN+rVV10 single point with independent-particle optics (12 atoms, 45 k-points, 143 bands, k·p interpolation between the k-points): 2.1 min on 4 vCPUs (Intel Xeon).", "r²SCAN+rVV10 single point with independent-particle optics (12 atoms, 45 k-points, 1 k-point for the optics, 31 empty bands): 76 s on 4 vCPUs (Intel Xeon).", "Together these used 26 vCPU-minutes."]}}